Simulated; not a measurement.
{"film": "amorphous Ga₂O₃", "defect": "an oxygen vacancy", "method": "Plane-wave PAW DFT in VASP 6.6.1, with the potentials In_d, Ga_d_GW, Zn, O and H, at 450 eV, in a periodic amorphous cell of about 72 metal atoms, made self-consistent at the one k-point (¼, ¼, ¼). Each run begins with a rough one in PBEsol, which in a charged cell gives a BRMIX warning, as it starts from neutral atoms. Every run is a single point at a structure that r²SCAN relaxed in our DFT code, in a cell that a learned potential had quenched. A defect's structure is a minimum from a search about one site. It needn't be the lowest there, nor its charge the stable one. The cell has one defect for about 100 O, and a uniform background cancels any charge. Its O are matched to the perfect film's by the least movement, which also names any vacant site, and a distance from the defect is from the nearest of that site and its H. r²SCAN and LAK are meta-GGAs, and HSE06 is a screened hybrid. A shift is a core electron's binding energy, as XPS sees it, less its element's mean in the perfect cell. An initial-state shift has no hole, and is that of the depth of r²SCAN's 1s level, for the metals too. A shift with the hole comes from the cost in total energy of taking an electron from one atom's O 1s, In 3d, Ga 2p or Zn 2p shell and out of the cell, while the valence electrons relax, without spin, and the atoms and the other core electrons are held. That cost less the 1s level's depth is set against its mean over eight O, or two atoms of that metal, drawn at random from the perfect cell, and the difference is added to the initial-state shift. A defect's cell is aligned with the perfect one on the levels of the half of the atoms that lie furthest from the defect. The atoms described are any hydroxyl's O, the nearest metal to any H on metal and, where electrons are trapped, the nearby metal or pair of metals whose spheres gain most s electrons in r²SCAN. Beside an H, those must also match the metals that hold the electrons in our DFT code. If that leaves no O or no metal, the most changed one is added, which is that within 4 Å whose 1s level the defect moves most, up or down. In, Ga and Zn count as bonded to O within 2.65, 2.35 and 2.5 Å, and to H within 2.45, 2.2 and 2.25, and H to O within 1.3.", "film's_making": "The film is modelled by 8 cubic, periodic and stoichiometric cells of 180 atoms, with no surface and no hydrogen of their own. A learned potential cooled each from a melt, at 10 K/ps from 1,900 to 700 K, at no pressure. r²SCAN relaxed the cells to zero pressure, though a cube keeps a shear stress of about 1 GPa, and aged them: it put a vacancy (neutral, and +2) or a proton at each O, or a hydride beside each metal atom, relaxed, undid that and relaxed again, and kept any form that was over 0.04 eV lower with no O–O or metal–metal bond. A wider search can still find lower ones. A sputtered or ALD film isn't made so, and its structure may differ.", "known_errors": "An initial-state shift can have the wrong sign beside a defect: in our first 450 or so defects, r²SCAN's hole added 0.4 to 1.0 eV at a hydroxyl, and took 0.3 to 1.0 eV from a metal with trapped electrons, 0.2 ± 0.1 from a hydride's metal and 0.1 ± 0.2 from an O beside a vacancy. Beside a charged defect that was alone, with no free carriers, the shifts would be roughly 0.2 eV higher for each positive charge and lower for each negative one, which can be 100% of them, and that isn't added. The few drawn atoms leave the zero of the shifts with a hole unsure by about 0.04 eV, or 8% of a shift of 0.5 eV. In five defects' cells, a cutoff of 600 eV or four k-points moved r²SCAN's shifts by at most 0.01 eV, or 2% of their mean size. Between gases, such shifts were within about 5% of those of PySCF with all electrons, though each metal had only two or three gases. No larger cell was tried, and no second code has repeated a film.", "lab_check": "Against hydroxyls' measured O 1s shifts in eight crystalline hydroxides and oxyhydroxides, r²SCAN's were 14% (0.16 eV) off on average, mostly too small, which passes our bar of 25%. LAK's and HSE06's were 12% off. In amorphous InGaZnO₄, ZnGa₂O₄ and ZnAl₂O₄, seven separations of O 1s from a metal's line, less the same in that metal's own oxide, were 92% (0.23 eV) off in r²SCAN, which misses that bar, though the sources themselves scatter by 0.1 to 0.3 eV. The shifts of metal–metal bonds in GaSe and InSe had the right sign and were 33% too small, but are too few for a test. No shift at a vacancy or a hydride was checked.", "series": "XPS shifts: oxygen vacancies in amorphous Ga₂O₃", "cell": {"name": "cell 2, site 148", "atoms_with_no_defect": "Ga72 O108", "side_Å": 12.88, "film's_density_g/cm³": 5.26}, "charge": "0", "metals_about_the_vacant_site_in_the_perfect_film": "Ga3", "atoms_within_4_Å_of_the_defect_or_described_below,_by_their_numbers_in_this_cell,_xyz_in_Å": "the vacant site: 0.00 0.00 0.00; Ga 19: -0.33 1.29 0.15; Ga 20: 1.44 0.16 -1.05; O 131: -1.74 0.08 0.73; Ga 39: -0.51 -1.14 1.47; O 148: 1.25 -1.67 1.66; O 157: 1.39 -1.90 -1.32; O 143: -1.19 2.34 -1.05; O 124: 0.00 2.51 1.62; O 93: 0.49 -0.07 -3.02; O 150: 1.52 1.90 -1.89; O 73: -0.53 -0.13 3.03; O 113: -1.20 -2.74 0.73; O 109: 3.13 -0.09 -0.22; Ga 14: 0.08 -1.87 -2.62; Ga 0: 0.55 1.43 3.05; Ga 24: 2.98 -0.64 1.57; O 95: 2.19 0.87 2.53; O 144: -1.68 -2.22 -2.29; Ga 58: -3.18 0.87 1.76; Ga 2: -2.39 -2.91 -0.73; Ga 35: -3.04 2.25 -0.69", "about_this_form": ["The film doesn't go back once this defect is undone, so its changes include a lasting rearrangement."], "atoms": [{"line": "O 1s of atom 143", "is": "the most changed O within 4 Å", "neighbours_(and_how_many_O_each_metal_has)": "Ga at 1.81 Å (3 O), Ga at 1.89 Å (4 O), Ga at 1.97 Å (6 O)", "from_the_defect_Å": 2.83, "in_the_perfect_film": "Ga at 1.94 Å (5 O), Ga at 1.97 Å (4 O), Ga at 2.03 Å (6 O), Ga at 2.06 Å (5 O)", "moved_from_there_Å": 0.62, "initial-state_shift_in_r²SCAN_eV": -0.41, "of_which_the_change_from_the_perfect_film_eV": -1.21, "shift_with_the_hole_eV": {"r²SCAN": -0.42, "LAK": -0.45, "HSE06": -0.45}}, {"line": "Ga 2p of atom 19", "is": "a metal with a share of the trapped electrons", "neighbours": "O at 1.81, 1.93 and 1.95 Å; nearest metal Ga at 2.42 Å", "from_the_defect_Å": 1.34, "in_the_perfect_film": "O at 1.83, 1.86, 1.94, 1.99 and 2.02 Å; nearest metal Ga at 2.80 Å", "moved_from_there_Å": 0.55, "s_electrons_gained_in_r²SCAN": 0.14, "initial-state_shift_in_r²SCAN_eV": -0.01, "of_which_the_change_from_the_perfect_film_eV": -0.08, "shift_with_the_hole_eV": {"r²SCAN": -0.43, "LAK": -0.47, "HSE06": -0.46}}, {"line": "Ga 2p of atom 20", "is": "a metal with a share of the trapped electrons", "neighbours": "O at 1.90, 1.93, 2.08 and 2.19 Å; nearest metal Ga at 2.42 Å", "from_the_defect_Å": 1.79, "in_the_perfect_film": "O at 1.87, 1.90, 1.91, 2.00 and 2.01 Å; nearest metal Ga at 2.77 Å", "moved_from_there_Å": 0.18, "s_electrons_gained_in_r²SCAN": 0.09, "initial-state_shift_in_r²SCAN_eV": 0.27, "of_which_the_change_from_the_perfect_film_eV": 0.08, "shift_with_the_hole_eV": {"r²SCAN": -0.17, "LAK": -0.18, "HSE06": -0.18}}], "other_atoms_within_4_Å": {"columns": "the atom (and its neighbours), its distance from the defect in Å, its initial-state shift in r²SCAN, and the change in that from the perfect film, in eV", "rows": ["O 131 (Ga3) 1.89 0.07 0.23", "Ga 39 (4 O, was 5 O) 1.93 0.43 0.52", "O 148 (Ga3) 2.67 -0.23 -0.07", "O 157 (Ga3) 2.70 0.36 0.02", "O 124 (Ga3) 2.98 0.54 0.41", "O 93 (Ga4) 3.06 0.03 -0.57", "O 150 (Ga3) 3.08 -0.28 0.01", "O 73 (Ga3) 3.08 -0.24 0.41", "O 113 (Ga3) 3.08 0.85 0.75", "O 109 (Ga3) 3.14 0.12 -0.02", "Ga 14 (4 O) 3.22 0.28 -0.24", "Ga 0 (4 O, was 5 O) 3.41 0.12 0.24", "Ga 24 (5 O) 3.43 -0.14 0.03", "O 95 (Ga3) 3.46 0.15 0.14", "O 144 (Ga3) 3.60 0.89 0.04", "Ga 58 (4 O) 3.73 -0.55 -0.39", "Ga 2 (4 O) 3.84 0.49 0.15", "Ga 35 (4 O) 3.85 -0.58 -0.95"]}, "initial-state_shifts_in_r²SCAN_of_the_cell's_107_O": {"mean_change_from_the_perfect_film_of_the_12_within_4_Å_eV": 0.01, "greatest_eV": {"here": 0.89, "at_the_same_sites_in_the_perfect_film": 0.86}, "number_over_+0.8_eV": {"here": 3, "at_the_same_sites_in_the_perfect_film": 2}}, "mean_seconds_for_one_hole_on_16_vCPUs,_with_the_last_two_starting_from_r²SCAN's_orbitals": {"the start in PBEsol": 283, "r²SCAN": 342, "LAK": 321, "HSE06": 2342}, "run_times": ["r²SCAN ground state, with core levels and field gradients, in VASP, 2 runs (179 to 180 atoms): 501 to 594 s each on 16 vCPUs (AMD EPYC, Intel Xeon).", "single points with a core hole in r²SCAN, then LAK, then HSE06, in VASP, 3 runs (179 atoms): 3,179 to 3,348 s each on 16 vCPUs (AMD EPYC, Intel Xeon).", "LAK ground state, with core levels and field gradients, in VASP (179 atoms): 611 s on 16 vCPUs (Intel Xeon).", "HSE06 ground state, with core levels and field gradients, in VASP (179 atoms): 2,894 s on 16 vCPUs (Intel Xeon)."]}